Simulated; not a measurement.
{"fragment": "H2O", "formula": "H2O", "face": "Al₃Sc(111)", "about": "Part of a network of reactions for the thermal atomic layer deposition of Al3Sc on itself. The slab was cut from the crystal at rev-vdW-DF2's lattice (a = 4.094 Å), and is 7.3 Å thick, with its lowest 50% of atoms held and Al and Sc outermost. In rev-vdW-DF2 it had the lowest surface energy of 9 endings of 5 low-index faces that aren't polar, each in its smallest cell, at chemical potentials midway between those of the film's equilibria with its two neighbouring solids. In rev-vdW-DF2's tests of this slab with Cl, CO and an adatom, a finer k-mesh than the energies' moved an energy of adsorption by up to 0.03 eV (2.3%), a wider cell (where the site was the same) by 0.04 eV (2.8%), and more held layers by 0.11 eV (7.6%), where the percentages are of those energies' mean size.", "method": "Plane-wave PAW DFT. rev-vdW-DF2 made the structures and vibrations, from starts that learned potentials proposed, and r²SCAN+rVV10, optB88-vdW and RPBE are single points on those structures. optB88-vdW is close kin to rev-vdW-DF2, so their agreement shows little, and RPBE has no dispersion, so it binds large fragments too weakly. A star marks what is adsorbed. Each fragment is alone in its cell on a clean face, where a film that grows is crowded and rough. Energies are electronic, with no zero-point energy unless they say so. The slab is Al48Sc16, with its lowest 32 atoms held, in a cell of 1.16 nm² by 22.5 Å, with a dipole correction. Its k-mesh is 2×2 shifted for structures and 3×3 shifted for energies, which are extrapolated from a Gaussian smearing of 0.2 eV. Each energy had a search for lower electronic states. rev-vdW-DF2's also tested for a magnet, and the other methods have spin only where it found one. Free molecules and solids were relaxed in rev-vdW-DF2 too, in cells and meshes of their own, and each method has one cutoff for them and the slab. Atoms count as bonded within 1.22 times the sum of their covalent radii plus 0.1 Å, and hollows of different stacking aren't told apart. Wavenumbers are with the slab held still, so by the reduced mass the stretch of a bond to one of its atoms is too low, by up to about half where that atom is much the lighter.", "search": "The learned potential PET-MAD relaxed 32 starts, which were made by docking it at random sites. It then tried 16 changes to the lowest. Another learned potential relaxed 48 more starts. DFT relaxed 3 of the proposed structures.", "known_errors": ["Against 9 binding energies of H, O and small molecules on Ru, Rh and Ir, derived from measurements, the mean absolute error was 0.33 eV (29% of the mean size) in rev-vdW-DF2, 0.49 (43%) in r²SCAN+rVV10, 0.33 (29%) in optB88-vdW and 0.29 (25%) in RPBE. In rev-vdW-DF2, all of them were too strong. RPBE's error is mostly that of NH₃ and two alkanes, which it binds too weakly or not at all. In rev-vdW-DF2, 7 differences between them of over 0.2 eV (0.61 on average) were 25% off, and 100% had the right sign. So rev-vdW-DF2 missed our pass mark (0.2 eV and 25%, with differences under 50% off and 85% right in sign). Trends between faces are barely tested. No measured case had a halogen, a precursor or a large ligand, or was on Mo or a compound.", "A random 75 early fragments were searched again, about three times as hard and from another seed. In rev-vdW-DF2 that found a state over 0.1 eV lower (3% of a mean formation energy) in 6 of them, by at most 0.8 eV. The larger ones among them had had about 50 to 65 starts on PET-MAD, where later ones have 112."], "adsorption_energy_eV": {"reaction": "H2O(g) → H2O*", "rev-vdW-DF2": -0.75, "r²SCAN+rVV10": -0.85, "optB88-vdW": -0.76, "RPBE": -0.41, "range": "0.44 eV, 64% of their mean size (0.10 eV without RPBE)", "signs": "agree"}, "desorption": {"about": "Whole, by detailed balance with an ideal gas, assuming that every collision sticks with no barrier, on 15 sites a nm². It may react sooner. The adsorbate's atoms vibrate harmonically on a rigid slab, with imaginary modes and those under 50 cm⁻¹ raised to that, which understates the entropy of what is loosely bound.", "°C": [200, 300, 400], "rev-vdW-DF2_zero_point_change_on_adsorbing_eV": 0.06, "free_energy_of_adsorption_at_10_Pa_eV": {"rev-vdW-DF2": [0.28, 0.48, 0.68], "r²SCAN+rVV10": [0.19, 0.39, 0.58], "optB88-vdW": [0.27, 0.47, 0.67], "RPBE": [0.62, 0.82, 1.02]}, "log10_rate_constant_per_s": {"rev-vdW-DF2": [7.3, 8.5, 9.3], "r²SCAN+rVV10": [6.3, 7.6, 8.6], "optB88-vdW": [7.1, 8.4, 9.2], "RPBE": [10.9, 11.4, 11.8], "range": [4.6, 3.8, 3.2], "range_without_RPBE": [1.0, 0.9, 0.7]}}, "in_rev-vdW-DF2": {"bonded": "O to 1 Sc", "bonds_to_the_slab_Å": {"O1–Sc(s)": [2.3]}, "own_bonds_Å": {"O1–H2": 0.98, "O1–H3": 0.98}, "bader_charge_e": -0.04, "bader_charges_e": {"O1": -1.18, "H2": 0.57, "H3": 0.57}, "work_function_eV": {"clean": 4.43, "with_it": 3.98}, "d_band_centre_of_the_bonded_atoms_when_clean_eV": 1.95, "largest_move_of_a_slab_atom_Å": 0.16, "wavenumbers_cm-1": "54 87 99 246 373 445 1545 3569 3664", "poses_and_their_eV_above_it_on_the_structures_mesh": [["O to 1 Sc", 0.0], ["O to 1 Al", 0.47]], "structure_Å": "O1 0.00 0.00 2.26; H2 -0.11 0.92 2.56; H3 -0.79 -0.48 2.56; Sc(s) 0.07 -0.03 -0.04"}, "run_times": ["a search for a fragment's poses with the learned potential PET-MAD (67 atoms): 95 s on 16 vCPUs (AMD EPYC).", "relaxations with a learned potential, and not DFT (67 atoms): 5 s on one shared H100.", "rev-vdW-DF2 relaxation of a slab, 4 runs (64 to 67 atoms): 17 to 135 s each on 16 vCPUs (AMD EPYC, Intel Xeon).", "rev-vdW-DF2 single point on a slab, with a search for lower electronic states, 3 runs (64 to 67 atoms): 12 to 181 s each on 16 vCPUs (AMD EPYC, Intel Xeon).", "r²SCAN+rVV10 single point on a slab, with a search for lower electronic states, 2 runs (64 to 67 atoms): 67 to 69 s each on 16 vCPUs (AMD EPYC).", "optB88-vdW single point on a slab, with a search for lower electronic states, 2 runs (64 to 67 atoms): 29 to 35 s each on 16 vCPUs (AMD EPYC).", "RPBE single point on a slab, with a search for lower electronic states, 2 runs (64 to 67 atoms): 16 to 25 s each on 16 vCPUs (AMD EPYC).", "rev-vdW-DF2 force constants of an adsorbate by finite differences in the DFT code (67 atoms): 155 s on 16 vCPUs (AMD EPYC)."]}